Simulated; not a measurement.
{"formula": "Nb2Fe3Ge", "space_group": "P6_3/mmc", "property": "optical response and colour of a metal", "method": {"name": "r²SCAN", "program": "dft", "known_error": "In our tests on 21 metals, its reflectance near 633 nm missed the measured one by 4 percentage points in the median, but by 19 to 28 in copper, TiN and AuAl₂, and in an earlier test by 38 in VN."}, "notes": ["The spectrum is that of independent particles, without local fields or spin–orbit coupling. The free electrons' damping isn't calculated, but taken as 0.1 eV. The transitions between bands are smeared by 0.1 eV, and their lifetimes, which would smooth peaks and dips, are left out.", "A reflectance is a flat surface's at normal incidence, and the colour is that of its mirror reflection in daylight. They and ε are means over polarisations. The film is free-standing and has that mean ε, and the sunlight is AM1.5G. The sphere is far smaller than the wavelength, and a value for a range is a mean over photon energy. The dip is the lowest clear local minimum from 390 to 750 nm, and its place is only rough.", "These are the figures of the magnetic order that is given, and can change much with that order. The plasma energy and colour can be far off if the moments are false.", "The lowest plasmon is taken as the first energy at which ε₁ rises through zero with an ε₂ under 2, or under 5 if that zero is sharp. The strongest peak of energy loss can lie far higher. Over 8 eV ε₁ often grazes zero, so the plasmon can be many eV wide, and another zero could have counted. Its energy hasn't been tested against measurement.", "The remaining notes are on the crystal's structure and ground state.", "r²SCAN puts the magnetic metals Cr, Fe and Co too low in energy beside many of their compounds, so one that has been made can seem unstable, most of all where that element is among its competing phases.", "r²SCAN can give a metal moments that are too large, or that the real one lacks, and can choose the wrong order."], "structure": {"cell": {"a": 4.856, "c": 8.151}, "sites": [["Nb", "4f", "1/3", "2/3", 0.0634], ["Fe", "6h", 0.8286, 0.6572, 0.25], ["Ge", "2a", 0, 0, 0]], "relaxed_in": "r²SCAN", "starting_structure": "a calculated one from the Open Quantum Materials Database"}, "values": {"unscreened_plasma_energy_of_free_electrons_eV": 1.97, "polarisation_of_plasmon_and_onset": "none, as they are those of the mean ε", "lowest_plasmon_eV": 20.17, "interband_onset_eV": null, "reflectance_percent": {"450 nm": 54, "550 nm": 57, "633 nm": 54, "650 nm": 54}, "permittivity_at_633_nm": {"ε1": 3.1, "ε2": 23}, "dip_in_reflectance": {"wavelength_nm": 390, "reflectance_percent": 49}, "interband_ε2": {"0.5 eV": 100, "0.75 eV": 66, "1 eV": 49, "1.25 eV": 35, "1.5 eV": 32, "2 eV": 23, "3 eV": 17, "5 eV": 10}, "colour_CIELAB": {"L*": 80, "a*": -3, "b*": 2, "C*": 4}, "sunlight_absorbed_by_an_opaque_piece_percent": 40, "daylight_through_a_10_nm_film_percent": 18, "width_of_hyperbolic_range_eV": 0.0, "absorption_of_a_small_sphere_in_water_um2_per_um3": {"400 to 700 nm": 12, "700 to 1350 nm": 4.2}, "mean_interband_ε2_from_800_to_2500_nm": 52}, "ground_state": {"method": "r²SCAN", "program": "dft", "energy_above_hull_meV_per_atom": 19, "magnetic_order": "antiferromagnetic"}, "notes_on_the_results": {"notes": ["The free electrons' plasma energy is 1.97 eV (1.9 across c and 2.0 along c). The mean ε₁ first rises through zero at 1.35 eV, but with an ε₂ of 32 that is too damped to count as a plasmon. The lowest zero that is sharp, or has little loss, is the plasmon at 20.17 eV.", "The mean ε₂ of the transitions between bands is already over 1 at 0.3 eV, the lowest energy that is looked at, so no onset is given. A clear window, in which it stays under 1 just above the plasmon, is looked for only where the plasmon lies under 5 eV.", "At 633 nm, depending on the polarisation, it reflects 53% across c and 56% along c, a contrast of 3 points.", "The absorption of a small sphere of it in water has no strong, clear peak between 0.5 and 5 eV, but rises to 53 μm² per μm³ by 5 eV. The sphere's plasmon needs ε₁ near −3.5 and a small ε₂.", "From 0.82 eV to 1.65 eV, ε₁ is negative for one polarisation and positive for another, and that is the widest of several such stretches. But to count as hyperbolic it has to be larger in size than ε₂ in both, and no such range is 0.05 eV wide. Within that stretch it comes nearest at 1.27 eV, where ε is −7.9 + 35i across c and 7.6 + 33i along c."]}, "run_times": {"this_property": ["r²SCAN single point with independent-particle optics (12 atoms, 600 k-points, 191 bands, k·p interpolation between the k-points, spin-polarised): 1.7 min on 16 vCPUs (AMD EPYC)."]}}